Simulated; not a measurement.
{"formula": "InZrTe", "space_group": "P4/nmm", "property": "orbital make-up of the electronic states", "method": {"name": "r²SCAN, with Löwdin's projections of the states", "program": "our DFT code", "known_error": "In our tests on 61 crystals, our DFT code and VASP agreed within 0.05 eV on a centre and 1 point on a share nine times in ten, but another choice of orbitals often changes a share by 10 to 60% of itself, and typically moves a centre by 0.1 eV, or by 0.3 for an early metal's d and 0.7 for a metal's p."}, "notes": ["Our DFT code projects the states on free atoms' orbitals, made orthogonal by Löwdin's method, and our own script averages over energy, so counts and shares are approximate.", "A shell's centre is the mean energy of the middle 80% of its filled states, over all its element's atoms, and its marks are the means around their 10% and 90% points. Its count includes its share of the bonds, so a formally empty shell has one too.", "Energies are from the Fermi level, and states are counted down to −17 eV. A shell may have gaps between its marks, so its centre is a mean and needn't be a level. Weight in a distant band can pull a mark far out, and the centre too.", "Densities of states are of both spins, and are converged to about 5%, except beside narrow peaks and in dips. Those at the Fermi level are averaged over about 0.1 eV, so beside a steep edge they take in its tail.", "The rest of the states lies in shells that aren't named, such as most elements' outer s, or in no orbital, as between the atoms. Most metals' empty p shells aren't projected on, so their neighbours' counts and shares take in part of that weight.", "These states are calculated without spin–orbit coupling, which would split In 5p and Te 5p."], "structure": {"origin_choice": 2, "cell": {"a": 4.038, "c": 8.953}, "sites": [["In", "2a", 0.75, 0.25, 0], ["Zr", "2c", 0.25, 0.25, 0.2708], ["Te", "2c", 0.25, 0.25, 0.6232]], "relaxed_in": "r²SCAN", "starting_structure": "a calculated one from the Alexandria database"}, "values": {"filled_shells": {"In 5s": {"electrons_per_atom": 1.1, "centre_eV": -5.56, "lower_mark_eV": -8.3, "upper_mark_eV": -2.2}, "In 5p": {"electrons_per_atom": 2.2, "centre_eV": -2.64, "lower_mark_eV": null, "upper_mark_eV": -0.4}, "Zr 4d": {"electrons_per_atom": 3.1, "centre_eV": -2.04, "lower_mark_eV": -6.3, "upper_mark_eV": -0.3}, "Te 5s": {"electrons_per_atom": 1.7, "centre_eV": -11.78, "lower_mark_eV": -12.7, "upper_mark_eV": -9.7}, "Te 5p": {"electrons_per_atom": 4.3, "centre_eV": -3.49, "lower_mark_eV": -5.3, "upper_mark_eV": -1.6}}, "states_at_the_fermi_level_per_eV_per_atom": 0.5, "mean_states_per_eV_per_atom_in_ranges_from_the_fermi_level": {"−1.5 to 0 eV": 0.63, "−0.3 to 0 eV": 0.67, "0 to 0.3 eV": 0.34, "0 to 1.5 eV": 0.38}, "shares_at_the_fermi_level_percent": {"Zr 4d": 54, "In 5p": 26, "Te 5p": 14, "In 5s": 2, "the rest": 4}, "states_at_the_fermi_level_per_eV_per_atom_of_its_element": {"In 5s": 0.025, "In 5p": 0.38, "Zr 4d": 0.81, "Te 5s": 0.007, "Te 5p": 0.2}}, "ground_state": {"method": "r²SCAN", "program": "our DFT code", "energy_above_hull_meV_per_atom": 55, "magnetic_order": "none"}, "notes_on_the_results": {"notes": ["Part of In 5p lies far down, among the s bands, which pull its lower mark down to −7.4 eV, so that isn't given as a value.", "Within 1.5 eV of the Fermi level the density of states, per eV and atom and averaged over about 0.1 eV, is highest (0.98) at −0.45 eV. It stays above half of that from −0.97 to +0.03 eV. Within 1.5 eV of the Fermi level it is lowest (0.24) at −1.20 eV."]}, "run_times": {"this_property": ["Our DFT code, r²SCAN single point with density of states (6 atoms, 324 k-points, 2,048-point k-mesh for the density of states): 44 s on 4 vCPUs (AMD EPYC)."]}}